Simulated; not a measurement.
{"formula": "PbTi2O6", "space_group": "C2/m", "property": "point defect", "of": {"defect": "interstitial Pb"}, "method": {"name": "r²SCAN supercell at one k-point, searched from several starting structures in PBEsol, relaxed in VASP, given its energies by single points in our DFT code, corrected for its size, and set against HSE06's band edges", "program": "VASP 6.6.1 for the supercells' structures, with our DFT code for their energies, our DFT code for the band edges and the permittivity, and pydefect 0.10.1 for the correction", "known_error": "This sort of defect wasn't checked systematically, but donors' levels deeper than 0.1 eV were 0.4 eV from measured ones on average, and anion vacancies' 0.6 eV; formation energies were 0.5 eV off for Schottky and Frenkel pairs, nearly all in halides, and a like calculation of neutral oxygen vacancies was 0.8 eV off. All those tests but the oxygen vacancies' had VASP's energies for the supercells, and not our DFT code's. The cells weren't relaxed again in our DFT code, which would usually change the energies only slightly."}, "notes": ["Charges from +4 to 0 were calculated, in a supercell of 72 atoms whose images lie 9.8 Å apart. There, at one mean-value k-point, away from Γ, VASP relaxed eight defect structures with PBEsol, and then, with r²SCAN, the best at each charge that the defect held. A relaxation stops, often at its first step in the second functional, once it is predicted to gain under 4 meV more in the first or 8 meV in the second, and that gain is counted. One that runs out of steps may have up to 50 meV left. The size correction (after Kumagai and Oba) uses a static permittivity of 19 to 50 by axis.", "By these energies the crystal can't form from O₂ at 1000 K and 1 bar (−1.10 eV for O), so, of the growths that its competing phases allow, the one that needs the least of that gas is taken, whether or not it is the best. These energies put the crystal 17 meV per atom above its competing phases of other formulas, which is within the functional's error, so it is taken as level with them, which narrows the chemical potentials' range or fixes them. From its element at 0 K, whatever else that would form, it costs 2.77 eV less.", "The remaining notes are on the crystal's structure and ground state.", "The gap in r²SCAN is typically 20 to 30% too narrow, by our tests."], "caution": "Some of these results are doubtful; see the notes after them.", "structure": {"cell": {"a": 9.827, "b": 3.657, "c": 6.711, "beta": 115.84}, "sites": [["Pb", "2a", 0, 0, 0], ["Ti", "4i", 0.177, 0, 0.6155], ["O", "4i", 0.0156, 0, 0.6932], ["O", "4i", 0.2899, 0, 0.4145], ["O", "4i", 0.3484, 0, 0.8946]], "relaxed_in": "r²SCAN", "starting_structure": "a calculated one, made by putting other elements into a structure from the Materials Project or the Crystallography Open Database and relaxing it with the learned potential PET-OMat"}, "values": {"host_band_gap_eV": 2.22, "stable_charges": [4, 3, 2, 1, 0], "further_charges_may_be_stable": true, "transition_levels": [{"charges": "+4/+3", "above_valence_band_eV": 2.07, "below_conduction_band_eV": 0.15, "kind": "shallow donor"}, {"charges": "+3/+2", "above_valence_band_eV": 2.14, "below_conduction_band_eV": 0.09, "kind": "shallow donor"}, {"charges": "+2/+1", "above_valence_band_eV": 2.19, "below_conduction_band_eV": 0.04, "kind": "shallow donor"}, {"charges": "+1/0", "above_valence_band_eV": 2.21, "below_conduction_band_eV": 0.01, "kind": "shallow donor"}], "formation_energy_with_fermi_level_at_valence_band_top_eV": {"+4": -4.25, "+3": -2.17, "+2": -0.04, "+1": 2.15, "0": 4.37}, "formation_energy_with_fermi_level_in_mid_gap_eV": 0.2, "growth_for_these_energies": {"chemical_potentials_from_elements_at_0_K_eV": {"Pb": -2.77}, "in_equilibrium_with": ["the phases into which the crystal would decompose, in its place", "solid PbO₂ from the Materials Project", "solid TiO₂ from the Materials Project", "solid PbTi₃O₇ from the Materials Project"]}}, "ground_state": {"method": "r²SCAN", "program": "our DFT code", "energy_above_hull_meV_per_atom": 17, "magnetic_order": "none"}, "notes_on_the_results": {"notes": ["Aligned by the mean electrostatic potential, HSE06's valence-band top lies 0.57 eV below r²SCAN's, and its conduction-band bottom 0.27 eV above r²SCAN's, whose gap is 1.38 eV with the supercell's settings. These values leave out spin–orbit coupling, which widens the ground state's gap by 0.02 eV. Unless it is said below, a deep level stays put while those edges move, so its depth changes by that edge's shift.", "The formation energies and levels are from single points in our DFT code with r²SCAN, at the same k-point, on the structures that VASP relaxed: the perfect cell's and the defect's at a charge of +4. The elements' energies are our DFT code's too, as the chemical potentials are. The structures, the spins, the orbitals that decide which states count and the band masses are VASP's. So are r²SCAN's own gap and band edges above.", "The level (+4/+3) is shallow: no deeper state of its electron was found by a search that began in PBEsol, and a hydrogen-like model with a calculated band mass of 0.67 free-electron masses binds it by roughly 0.15 eV. The level (+3/+2) is shallow: no deeper state of its electron was found by a search that began in PBEsol, and a hydrogen-like model with a calculated band mass of 0.67 free-electron masses binds it by roughly 0.086 eV. The level (+2/+1) is shallow: no deeper state of its electron was found by a search that began in PBEsol, and a hydrogen-like model with a calculated band mass of 0.67 free-electron masses binds it by roughly 0.038 eV. The level (+1/0) is shallow: no deeper state of its electron was found by a search that began in PBEsol, and a hydrogen-like model with a calculated band mass of 0.67 free-electron masses binds it by under 0.01 eV.", "At a charge of +4, it has 7 O at 2.03 to 2.40 Å.", "No run was made at a negative charge, since the search stops where PBEsol shows no level of the defect's own for more electrons, so such a state isn't ruled out.", "With the Fermi level less than 1.06 eV above the valence-band top its energy is below zero, so it would form until it had pushed the Fermi level back.", "The size correction reaches 2.0 eV, so the energy at a charge of +4 is less sure. Only its likeliest places were calculated, so a lower one may have been missed. Only the nearest neighbours are listed, so longer bonds may be left out."]}, "run_times": {"this_property": ["Our DFT code, r²SCAN single point, 3 runs: from 9 s (9 atoms, 100 k-points) to 19 s (73 atoms, 1 k-point, charged cell) on 4 vCPUs (Intel Xeon), summing to 44 s.", "Our DFT code, HSE06 single point with band energies (9 atoms, 144 k-points, bands at 1 k-point): 53 s on 16 vCPUs (AMD EPYC).", "Our DFT code, r²SCAN single point with band energies (9 atoms, 225 k-points, bands at 4 k-points): 12 s on 4 vCPUs (AMD EPYC).", "Our DFT code, r²SCAN DFPT Γ-point phonons, permittivity and Born charges with their ground state (9 atoms, 144 k-points, further k-points of its own for the field's response): 31 s on 16 vCPUs (AMD EPYC).", "pydefect, finite-size charge corrections, 7 runs: 2 to 3 s each on 4 vCPUs (Intel Xeon), summing to 16 s.", "Its runs, timed or not, include those on the perfect crystal, and any on an element, but not those behind its hull of competing phases."]}}